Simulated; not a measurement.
{"formula": "MnGa2O4", "space_group": "I-4", "property": "band gap", "method": {"name": "HSE06, without phonons or spin–orbit coupling", "program": "dft", "known_error": "In our tests on eight chalcogenides of divalent manganese, HSE06 missed the measured gap by 0.3 eV on average, and was about 1 eV too narrow in the one oxide."}, "notes": ["Whether the gap is direct is judged in the zone of the magnetic cell, which is twice as large as the crystal's primitive cell and folds its bands.", "Excitations within a partly filled d shell can absorb light far below this gap.", "The remaining notes are on the crystal's structure and ground state.", "r²SCAN+U can choose the wrong magnetic order, or give one to a crystal that really has none."], "structure": {"cell": {"a": 4.754, "c": 8.41}, "sites": [["Mn", "2a", 0, 0, 0], ["Ga", "2b", 0, 0, 0.5], ["Ga", "2c", 0, 0.5, 0.25], ["O", "8g", 0.1971, 0.2638, 0.3826]], "relaxed_in": "r²SCAN+U (U = 1.7 eV on Mn)", "starting_structure": "a calculated one from the Open Quantum Materials Database"}, "values": {"band_gap_eV": 2.98, "gap_type": "direct", "least_direct_gap_eV": 2.98, "sizes_of_the_largest_moments_within_atomic_spheres_μB": {"Mn": 4.12}}, "measured": ["Measured on MnGa2O4 (cubic, Fd-3m): ordered moment 3.6 μB (for Mn, 4.2 K).", "Measured on MnGa2O4 (spinel, Fd-3m): ordered moment 3.6 μB (for Mn, Mn2+ on tetrahedral A sites, neutron diffraction)."], "ground_state": {"method": "r²SCAN+U", "program": "dft", "energy_above_hull_meV_per_atom": 113, "band_gap_eV": 1.98, "magnetic_order": "antiferromagnetic"}, "notes_on_the_results": {"notes": ["The remaining notes are on the crystal's structure and ground state.", "The crystal lies 113 meV per atom above another structure of this formula, one built by analogy with a form of CoGa₂O₄, in space group Fd-3m."]}, "run_times": {"this_property": ["HSE06 single point with band energies (14 atoms, 60 k-points, bands at 7 k-points, spin-polarised): 57 s on 16 vCPUs (AMD EPYC)."]}}